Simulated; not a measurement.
{"film": "amorphous In–Ga oxide (In:Ga = 1:2)", "defect": "two H in an oxygen vacancy", "method": "Plane-wave PAW DFT in VASP 6.6.1, with the potentials In_d, Ga_d_GW, Zn, O and H, at 450 eV, in a periodic amorphous cell of about 72 metal atoms, made self-consistent at the one k-point (¼, ¼, ¼). Each run begins with a rough one in PBEsol, which in a charged cell gives a BRMIX warning, as it starts from neutral atoms. Every run is a single point at a structure that r²SCAN relaxed in our DFT code, in a cell that a learned potential had quenched. A defect's structure is a minimum from a search about one site. It needn't be the lowest there, nor its charge the stable one. The cell has one defect for about 100 O, and a uniform background cancels any charge. Its O are matched to the perfect film's by the least movement, which also names any vacant site, and a distance from the defect is from the nearest of that site and its H. r²SCAN and LAK are meta-GGAs, and HSE06 is a screened hybrid. A hyperfine coupling, as ESR or ENDOR sees it, is between the cell's one unpaired electron and a nucleus, with the atoms at rest, scalar relativity and no spin–orbit coupling. It has an isotropic (Fermi contact) part and a dipolar one, and its principal values include both. The core's polarisation is included for O, and left out for the metals. The nuclear g-factors are 5.586 for ¹H, −0.758 for ¹⁷O, 1.231 for ¹¹⁵In, 1.344 for ⁶⁹Ga and 0.350 for ⁶⁷Zn, from PySCF's table. An atom's spin is that within its own sphere, so the atoms' spins add up to less than one, and H's small sphere holds only about 37% of a neutral H atom's. The spread is the share of the atoms over which the spin lies, by the participation ratio of their spins' sizes. The pattern's standard deviation is that in field of all the ESR lines together, resolved splittings included, from the couplings of all the cell's In, Ga and H, taken as those isotopes, over all directions, at a g of 2 and in a much greater field. It isn't one line's width, and where one nucleus gives most of it, ESR may see separate lines. In, Ga and Zn count as bonded to O within 2.65, 2.35 and 2.5 Å, and to H within 2.45, 2.2 and 2.25, and H to O within 1.3.", "film's_making": "The film is modelled by 8 cubic, periodic and stoichiometric cells of 180 atoms, with no surface and no hydrogen of their own. A learned potential cooled each from a melt, at 10 K/ps from 1,900 to 700 K, at no pressure. r²SCAN relaxed the cells to zero pressure, though a cube keeps a shear stress of about 1 GPa, and aged them: it put a vacancy (neutral, and +2) or a proton at each O, or a hydride beside each metal atom, relaxed, undid that and relaxed again, and kept any form that was over 0.04 eV lower with no O–O or metal–metal bond. A wider search can still find lower ones. A sputtered or ALD film isn't made so, and its structure may differ.", "known_errors": "Such a form is almost never the stable one, and many sites have none. Of about 2,100, 99% lay over the mean of the two neighbouring charges in HSE06, and a neutral H atom by 1.7 to 3.2 eV. In eight small radicals in r²SCAN, each element's largest principal values were on average within 3% of those of PySCF with all electrons. In another, whose spin lies in a p orbital of O, r²SCAN's isotropic part there was 50% too large, and HSE06's 4%. At a Zn with spin in its d shell, the core's term that is left out can exceed the isotropic coupling. In six defects' cells in r²SCAN, four k-points moved the largest isotropic coupling by at most 3%, though in three the gap closed, so a larger cell, which wasn't tried, might not hold the electron so. LAK's and HSE06's values are at r²SCAN's structure, and would differ at their own. No second code has repeated a film.", "lab_check": "Against the largest principal values at ten nuclei, of interstitial Zn in ZnSe, H in CaF₂, muonium in MgO and the radicals ZnH, GaO and InO, HSE06's median miss was 5%, with eight within 30%, which passes our bars of 15% and three quarters. r²SCAN's was 5%, and LAK's 6%. But the only Ga and In among them, in GaO and InO, were 46 and 68% too small in HSE06, 30 and 44% in r²SCAN, and 10 and 12% in LAK. We found no measured coupling of a vacancy, or in a film.", "series": "Hyperfine couplings: pairs of H in oxygen vacancies in amorphous In–Ga oxide (In:Ga = 1:2)", "cell": {"name": "cell 1, site 165", "atoms_with_no_defect": "In24 Ga48 O108", "side_Å": 13.02, "film's_density_g/cm³": 5.82}, "charge": "+1", "hydrogen_is": "two H on metals", "metals_about_the_vacant_site_in_the_perfect_film": "InGa2", "electrons": "one fewer than O²⁻, OH⁻, H⁻ and H₂ need, as with a neutral H atom or a hole on O", "spin's_spread": {"r²SCAN": 0.016, "LAK": 0.016, "HSE06": 0.015}, "atom_with_the_most_spin_in_its_sphere": {"r²SCAN": "O 142", "LAK": "O 142", "HSE06": "O 142"}, "nuclei,_which_are_any_H_and_the_atoms_with_the_most_spin_or_contact_density": [{"nucleus": "¹H of atom 180", "neighbours_(and_how_many_O_each_metal_has)": "In at 2.05 Å (6 O), In at 2.19 Å (5 O); nearest O at 1.81 and 2.40 Å", "spin_in_s,_p_and_d": {"r²SCAN": "0.204 0.001 0.000", "LAK": "0.207 0.001 0.000", "HSE06": "0.198 0.001 0.000"}, "isotropic_coupling_MHz": {"HSE06": 757}, "principal_values_MHz": {"HSE06": [752, 757, 762]}}, {"nucleus": "¹H of atom 179", "neighbours_(and_how_many_O_each_metal_has)": "Ga at 1.55 Å (3 O); nearest O at 2.81 and 2.82 Å", "spin_in_s,_p_and_d": {"r²SCAN": "0.006 0.000 0.000", "LAK": "0.006 0.000 0.000", "HSE06": "0.005 0.000 0.000"}, "isotropic_coupling_MHz": {"HSE06": 18.5}, "principal_values_MHz": {"HSE06": [16.2, 16.7, 22.7]}}, {"nucleus": "¹⁷O of atom 142", "neighbours_(and_how_many_O_each_metal_has)": "Ga at 1.94 Å (5 O), In at 2.20 Å (5 O), In at 2.23 Å (6 O); H at 1.81 Å", "from_the_defect_Å": 1.81, "in_the_perfect_film": "Ga at 1.94 Å (5 O), In at 2.12 Å (6 O), In at 2.13 Å (6 O)", "moved_from_there_Å": 0.28, "spin_in_s,_p_and_d": {"r²SCAN": "0.014 0.340 0.000", "LAK": "0.015 0.362 0.000", "HSE06": "0.014 0.359 0.000"}, "isotropic_coupling_MHz": {"HSE06": -99}, "principal_values_MHz": {"HSE06": [-29, -31, -237]}}, {"nucleus": "¹⁷O of atom 109", "neighbours_(and_how_many_O_each_metal_has)": "Ga at 1.91 Å (4 O), Ga at 1.91 Å (4 O), Ga at 1.94 Å (5 O)", "from_the_defect_Å": 2.4, "in_the_perfect_film": "Ga at 1.88 Å (4 O), Ga at 1.93 Å (5 O), Ga at 1.96 Å (5 O)", "moved_from_there_Å": 0.11, "spin_in_s,_p_and_d": {"r²SCAN": "0.003 0.031 0.000", "LAK": "0.003 0.034 0.000", "HSE06": "0.003 0.026 0.000"}, "isotropic_coupling_MHz": {"HSE06": -25.3}, "principal_values_MHz": {"HSE06": [-19.5, -19.7, -36.6]}}, {"nucleus": "¹¹⁵In of atom 12", "neighbours": "O at 2.10, 2.11, 2.12, 2.14 and 2.15 Å; nearest metal Ga at 2.93 Å", "from_the_defect_Å": 4.26, "in_the_perfect_film": "O at 2.13, 2.14, 2.15, 2.17, 2.19 and 2.28 Å; nearest metal Ga at 2.88 Å", "moved_from_there_Å": 0.15, "spin_in_s,_p_and_d": {"r²SCAN": "0.001 0.001 0.001", "LAK": "0.001 0.001 0.001", "HSE06": "0.001 0.001 0.000"}, "isotropic_coupling_MHz": {"HSE06": 16.0}, "principal_values_MHz": {"HSE06": [14.5, 14.5, 18.9]}}, {"nucleus": "¹¹⁵In of atom 19", "neighbours": "O at 2.10, 2.14, 2.19, 2.23, 2.28 and 2.41 Å; H at 2.05 Å; nearest metal Ga at 3.13 Å", "from_the_defect_Å": 2.05, "in_the_perfect_film": "O at 2.13, 2.15, 2.16, 2.17, 2.20 and 2.31 Å; nearest metal Ga at 3.05 Å", "moved_from_there_Å": 0.1, "spin_in_s,_p_and_d": {"r²SCAN": "-0.004 0.000 0.007", "LAK": "-0.004 -0.002 0.007", "HSE06": "-0.004 0.000 0.007"}, "isotropic_coupling_MHz": {"HSE06": -100}, "principal_values_MHz": {"HSE06": [-76, -107, -118]}}, {"nucleus": "¹¹⁵In of atom 17", "neighbours": "O at 2.03, 2.04, 2.20, 2.22 and 2.30 Å; H at 2.19 Å; nearest metal Ga at 3.07 Å", "from_the_defect_Å": 2.19, "in_the_perfect_film": "O at 2.12, 2.14, 2.15, 2.17, 2.27 and 2.28 Å; nearest metal Ga at 3.12 Å", "moved_from_there_Å": 0.25, "spin_in_s,_p_and_d": {"r²SCAN": "-0.003 -0.001 0.003", "LAK": "-0.004 -0.003 0.003", "HSE06": "-0.004 -0.001 0.003"}, "isotropic_coupling_MHz": {"HSE06": -90}, "principal_values_MHz": {"HSE06": [-75, -92, -102]}}, {"nucleus": "¹¹⁵In of atom 6", "neighbours": "O at 2.04, 2.07, 2.07 and 2.13 Å; nearest metal Ga at 3.23 Å", "from_the_defect_Å": 4.82, "in_the_perfect_film": "O at 2.05, 2.07, 2.07 and 2.12 Å; nearest metal Ga at 3.24 Å", "moved_from_there_Å": 0.05, "spin_in_s,_p_and_d": {"r²SCAN": "0.001 0.001 0.000", "LAK": "0.001 0.001 0.000", "HSE06": "0.001 0.001 0.000"}, "isotropic_coupling_MHz": {"HSE06": 26.1}, "principal_values_MHz": {"HSE06": [24.5, 24.8, 29.0]}}, {"nucleus": "⁶⁹Ga of atom 26", "neighbours": "O at 1.88, 1.90, 1.94, 1.97 and 2.19 Å; nearest metal In at 3.12 Å", "from_the_defect_Å": 3.05, "in_the_perfect_film": "O at 1.91, 1.91, 1.94, 2.01 and 2.11 Å; nearest metal In at 3.05 Å", "moved_from_there_Å": 0.14, "spin_in_s,_p_and_d": {"r²SCAN": "-0.001 -0.001 0.002", "LAK": "-0.002 -0.002 0.002", "HSE06": "-0.001 -0.001 0.002"}, "isotropic_coupling_MHz": {"HSE06": -17.1}, "principal_values_MHz": {"HSE06": [-13.8, -18.2, -19.5]}}], "ESR_pattern's_standard_deviation_mT": {"whole": {"r²SCAN": 20.8, "LAK": 21.4, "HSE06": 19.8}, "without_the_nucleus_that_adds_most": {"r²SCAN": 15.1, "LAK": 15.8, "HSE06": 14.5}}, "run_times": ["r²SCAN single point with spin, and hyperfine couplings, in VASP (181 atoms): 1,002 s on 16 vCPUs (Intel Xeon).", "LAK single point with spin, and hyperfine couplings, in VASP (181 atoms): 2,362 s on 16 vCPUs (Intel Xeon).", "HSE06 single point with spin, and hyperfine couplings, in VASP (181 atoms): 7,102 s on 32 vCPUs (AMD EPYC)."]}